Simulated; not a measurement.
{"formula": "MgRh", "space_group": "Pm-3m", "property": "Bader charges", "method": {"name": "r²SCAN, with Bader's analysis of the density", "program": "our DFT code", "known_error": "In our tests on over 100 crystals, our DFT code's and VASP's mean charges of an element differed by 0.01 e in the median, and by about 0.3 e at most, in perchlorates, where our DFT code's match a calculation with all the electrons."}, "notes": ["A Bader charge is not an oxidation state: in a salt it's usually smaller, and in an alloy it also counts how the atoms share the space.", "Our own script averages the atoms' charges, and gives any maximum of the density on a bond between two like atoms of a non-metal or metalloid to those atoms.", "Electrons between the atoms, as in an electride, count as an atom's unless the density has a maximum there."], "structure": {"cell": {"a": 3.09}, "sites": [["Mg", "1a", 0, 0, 0], ["Rh", "1b", 0.5, 0.5, 0.5]], "relaxed_in": "r²SCAN", "starting_structure": "a measured one from the Crystallography Open Database"}, "values": {"mean_charges_e": {"Mg": 1.58, "Rh": -1.58}, "mean_basin_volumes_Å3": {"Mg": 5.1, "Rh": 24.4}}, "ground_state": {"method": "r²SCAN", "program": "our DFT code", "energy_above_hull_meV_per_atom": 0, "magnetic_order": "none"}, "run_times": {"this_property": ["Our DFT code, r²SCAN single point with Bader charges (2 atoms, 6,750 k-points): 5 s on 4 vCPUs (Intel Xeon)."]}}